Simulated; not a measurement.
{"formula": "Ba2ScTaO6", "space_group": "Fm-3m", "property": "point defect", "of": {"defect": "F on O's site"}, "method": {"name": "HSE06 supercell at one k-point, with the atoms held where r²SCAN left them after a search in PBEsol, and corrected for its size", "program": "VASP 6.6.1, with our DFT code for the band gap and the permittivities, and pydefect 0.10.1 for the correction"}, "notes": ["Charges from +1 to −1 were calculated, in a supercell of 60 atoms whose images lie 10.1 Å apart. There, at one mean-value k-point, away from Γ, VASP relaxed eight defect structures with PBEsol, and then, with r²SCAN, the best at each charge that the defect held. A relaxation stops, often at its first step in the second functional, once it is predicted to gain under 4 meV more in the first or 8 meV in the second, and that gain is counted. One that runs out of steps may have up to 50 meV left. The size correction (after Kumagai and Oba) uses a static permittivity of 38.", "Only the nearest neighbours are listed, so longer bonds may be left out.", "A shallow level's depth isn't the hybrid's own, since the model takes its mass and permittivity from the study in r²SCAN. In such a compound of Ta, HSE06's gap may be too wide as well as too narrow, and the levels' depths err with it.", "The remaining notes are on the crystal's structure and ground state.", "In a wide-gap oxide of Ti, V, Nb, Ta, Mo or W, the gap in r²SCAN is typically 0 to 15% below the measured edge of absorption, by our tests."], "caution": "Some of these results are doubtful; see the notes after them.", "structure": {"cell": {"a": 8.237}, "sites": [["Ba", "8c", 0.25, 0.25, 0.25], ["Sc", "4a", 0, 0, 0], ["Ta", "4b", 0.5, 0.5, 0.5], ["O", "24e", 0.2574, 0, 0]], "relaxed_in": "r²SCAN", "starting_structure": "a calculated one from the Materials Project"}, "values": {"host_band_gap_eV": 4.66, "stable_charges": [1, 0], "further_charges_may_be_stable": true, "transition_levels": [{"charges": "+1/0", "above_valence_band_eV": 4.66, "below_conduction_band_eV": 0.0, "kind": "shallow donor"}]}, "ground_state": {"method": "r²SCAN", "program": "our DFT code", "energy_above_hull_meV_per_atom": 0, "magnetic_order": "none"}, "notes_on_the_results": {"notes": ["VASP then ran HSE06 on two of the defect's structures and on the perfect cell, with the atoms held. Those are the states that were stable in r²SCAN or might become so, and the hybrid hasn't tested any other charge. The valence-band top is the perfect cell's highest level, moved by r²SCAN's step from its k-point to the true top, and the gap of 4.7 eV is HSE06's by our DFT code. These values leave out spin–orbit coupling, which narrows the ground state's gap by 0.07 eV.", "As the Fermi level rises through the gap, the defect's charge goes from +1 to 0. (+1/0) is shallow: no deeper state of its electron was found, and a hydrogen-like model with a calculated band mass of 0.84 free-electron masses binds it by under 0.01 eV. No negative state was found to be stable in the gap.", "Counting from the valence-band top, the study from r²SCAN's energies, in the same gap, has (+1/0) shallow, under 0.01 eV from the conduction-band bottom by a hydrogen-like model.", "At a charge of +1, it has 1 Sc at 2.18 Å, 1 Ta at 2.20 Å and 4 Ba at 2.94 Å, where O had 1 Ta at 2.00 Å, 1 Sc at 2.12 Å and 4 Ba at 2.91 Å.", "In HSE06 some of the charge is in a band at a charge of 0, so that state is left out.", "At a charge of −1 the extra electrons spread widely from each of the search's usual starting structures that settled in PBEsol, whose conduction band lies too low. So three distorted starting structures were relaxed again at a k-point where that band lies 0.13 eV higher. None gave a settled structure with those electrons localised in the gap. A DX centre isn't ruled out.", "These further numbers aren't settled. A state at a charge of 0 isn't counted, since some of the charge is in a band. If it is counted, then by HSE06's own states, at +1 and 0, (+1/0) lies 0.14 eV inside the conduction band. The energy of so spread an electron depends on the cell. At its one k-point, the perfect crystal's lowest empty level lies 0.36 eV above the conduction-band bottom, and the electron gains up to 0.16 eV by exchange with itself."], "on_the_method": {"known_error": "Twenty donors' levels were 0.13 eV from measured ones on average, but the eight deeper than 0.1 eV were 0.3 off and the worst 1.2."}}, "run_times": {"this_property": ["Our DFT code, HSE06 single point (10 atoms, 4×4×4 k-mesh): 11 s on 16 vCPUs (AMD EPYC).", "Our DFT code, r²SCAN single point with band energies (10 atoms, 5×5×5 k-mesh, bands at 4 k-points): 7 s on 4 vCPUs (AMD EPYC).", "Our DFT code, r²SCAN DFPT Γ-point phonons, permittivity and Born charges with their ground state (10 atoms, 4×4×4 k-mesh, further k-points of its own for the field's response): 33 s on 4 vCPUs (AMD EPYC).", "pydefect, finite-size charge corrections, 12 runs: 2 to 3 s each on 4 vCPUs, summing to 30 s.", "Its runs, timed or not, include those on the perfect crystal, and the semilocal search for the defect's structures."]}}